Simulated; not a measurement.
{"material": "amorphous Nb₀.₆Si₀.₄O₂.₃ on 4H-SiC", "family": "amorphous insulators on GaN and silicon carbide", "design": {"channel": "4H-SiC", "host": "Nb", "guest": "Si", "share": 0.4, "nitrogen": 0}, "what": "one periodic stack of amorphous Nb₀.₆Si₀.₄O₂.₃ and 4H-SiC(0001), with two interfaces", "formula": "Nb18C120H24O81Si132", "method": "Quenched from the melt with the learned potential PET-MAD, and partly relaxed in r²SCAN with the channel's inner planes held. The barriers use this stack's line-up, HSE06 edges for the channel, and dielectric-dependent PBE0 edges for the vibrating glass. The channel is two mirrored halves, whose backs are capped with hydrogen and face each other across a gap.", "check_against_measurements": {"summary": "Barriers for holes were compared with 18 photoemission values from three groups, mostly of simple oxides on GaN. A change of insulator within one group's values was 0.63 eV off, against 1.03 eV for predicting no change, but among the metal oxides alone it was hardly better than predicting no change. Barriers for electrons failed the same check (1.6 eV off, no better than no change), and oxynitrides, the interface's own dipole and the other properties are unchecked.", "properties": {"barrier for holes": {"bar": "missed, with an error in a change of 0.63 eV, where 0.5 was allowed and predicting no change gives 1.03", "least_change_taken_as_resolved": "0.65 eV"}}, "failed": {"barrier for electrons": "an error in a change of 1.63 eV, against a bar of 0.50 and 1.60 for predicting no change"}}, "known_limit": "Against 12 measured cases on GaN and SiC, ten of this method's conduction edges were within about 0.8 eV, as often high as low. MgO's was about 3 eV too low, and that of an oxide of Al and Ti 1.5 eV too high. So a change in the barrier for electrons between insulators was no better than predicting none.", "caveats": ["By our own rule, a cell is partly crystallised if its cations' strongest Bragg peak is over half a perfect crystal's. Glassy ones have 0.15 to 0.4 of it, and some lie between.", "The hybrid's gaps of these glasses can miss those of real films by about 2 eV either way. Silica's is 9.9 eV against a measured 8.9 (Afanas'ev and Stesmans, 2000), and MgO's barriers on GaN are 2.3 eV for holes and 0.1 for electrons, against a measured 1.2 and 2.8 (Supardan and colleagues, 2019)."], "quench_ps": 13.8, "partly_crystallised": false, "strongest_bragg_peak_of_the_cations": 0.232, "barriers_ev": {"electrons": 0.518, "holes": 2.483}, "r2scan_gap_at_one_k_point_ev": 1.812, "largest_force_left_ev_angstrom": 0.107, "structure_from_learned_potential": {"lattice_angstrom": [[9.228, 5.328, 0.0], [-9.228, 5.328, 0.0], [0.0, 0.0, 50.141]], "sites_fractional": [["Si", 0.0008, 0.5094, 0.5477], ["Si", 0.169, 0.8371, 0.544], ["Si", 0.0002, 0.0005, 0.547], ["Si", 0.164, 0.3313, 0.5463], ["Si", 0.336, 0.6723, 0.5469], ["Si", 0.3271, 0.1619, 0.5476], ["Si", 0.4965, 0.4998, 0.5478], ["Si", 0.6643, 0.8363, 0.5467], ["Si", 0.4998, 0.0014, 0.5446], ["Si", 0.6653, 0.3319, 0.5472], ["Si", 0.8314, 0.6651, 0.5468], ["Si", 0.8358, 0.1688, 0.5467], ["C", 0.1687, 0.6688, 0.5339], ["C", 0.3351, 0.0036, 0.5328], ["C", 0.1649, 0.1658, 0.5336], ["C", 0.3314, 0.5014, 0.5351], ["C", 0.5, 0.8344, 0.5326], ["C", 0.4969, 0.3321, 0.5356], ["C", 0.6649, 0.6676, 0.5354], ["C", 0.8337, 0.0007, 0.5346], ["C", 0.6688, 0.1682, 0.5342], ["C", 0.8312, 0.4994, 0.5342], ["C", 0.9976, 0.8332, 0.5339], ["C", 0.9998, 0.3389, 0.5349], ["Si", 0.1671, 0.6665, 0.4963], ["Si", 0.3337, 0.001, 0.4957], ["Si", 0.1664, 0.1662, 0.4963], ["Si", 0.333, 0.5003, 0.4968], ["Si", 0.4998, 0.8332, 0.4958], ["Si", 0.4992, 0.333, 0.4971], ["Si", 0.6662, 0.6667, 0.4969], ["Si", 0.8334, 0.0, 0.4966], ["Si", 0.6675, 0.1672, 0.4964], ["Si", 0.8329, 0.4996, 0.4965], ["Si", 0.9991, 0.8334, 0.4963], ["Si", 0.9998, 0.3347, 0.4968], ["C", 0.1667, 0.5, 0.4839], ["C", 0.3333, 0.8333, 0.4839], ["C", 0.1667, 1.0, 0.4839], ["C", 0.3333, 0.3333, 0.4839], ["C", 0.5, 0.6667, 0.4839], ["C", 0.5, 0.1667, 0.4839], ["C", 0.6667, 0.5, 0.4839], ["C", 0.8333, 0.8333, 0.4839], ["C", 0.6667, 1.0, 0.4839], ["C", 0.8333, 0.3333, 0.4839], ["C", 0.0, 0.6667, 0.4839], ["C", 0.0, 0.1667, 0.4839], ["Si", 0.1667, 0.5, 0.4461], ["Si", 0.3333, 0.8333, 0.4461], ["Si", 0.1667, 1.0, 0.4461], ["Si", 0.3333, 0.3333, 0.4461], ["Si", 0.5, 0.6667, 0.4461], ["Si", 0.5, 0.1667, 0.4461], ["Si", 0.6667, 0.5, 0.4461], ["Si", 0.8333, 0.8333, 0.4461], ["Si", 0.6667, 1.0, 0.4461], ["Si", 0.8333, 0.3333, 0.4461], ["Si", 0.0, 0.6667, 0.4461], ["Si", 0.0, 0.1667, 0.4461], ["C", 0.1667, 0.6667, 0.4335], ["C", 0.3333, 0.0, 0.4335], ["C", 0.1667, 0.1667, 0.4335], ["C", 0.3333, 0.5, 0.4335], ["C", 0.5, 0.8333, 0.4335], ["C", 0.5, 0.3333, 0.4335], ["C", 0.6667, 0.6667, 0.4335], ["C", 0.8333, 0.0, 0.4335], ["C", 0.6667, 0.1667, 0.4335], ["C", 0.8333, 0.5, 0.4335], ["C", 0.0, 0.8333, 0.4335], ["C", 0.0, 0.3333, 0.4335], ["Si", 0.1667, 0.6667, 0.3959], ["Si", 0.3333, 0.0, 0.3959], ["Si", 0.1667, 0.1667, 0.3959], ["Si", 0.3333, 0.5, 0.3959], ["Si", 0.5, 0.8333, 0.3959], ["Si", 0.5, 0.3333, 0.3959], ["Si", 0.6667, 0.6667, 0.3959], ["Si", 0.8333, 0.0, 0.3959], ["Si", 0.6667, 0.1667, 0.3959], ["Si", 0.8333, 0.5, 0.3959], ["Si", 0.0, 0.8333, 0.3959], ["Si", 0.0, 0.3333, 0.3959], ["C", 1.0, 0.5, 0.3834], ["C", 0.1667, 0.8333, 0.3834], ["C", 0.0, 0.0, 0.3834], ["C", 0.1667, 0.3333, 0.3834], ["C", 0.3333, 0.6667, 0.3834], ["C", 0.3333, 0.1667, 0.3834], ["C", 0.5, 0.5, 0.3834], ["C", 0.6667, 0.8333, 0.3834], ["C", 0.5, 1.0, 0.3834], ["C", 0.6667, 0.3333, 0.3834], ["C", 0.8333, 0.6667, 0.3834], ["C", 0.8333, 0.1667, 0.3834], ["Si", 1.0, 0.5, 0.3457], ["Si", 0.1667, 0.8333, 0.3457], ["Si", 0.0, 0.0, 0.3457], ["Si", 0.1667, 0.3333, 0.3457], ["Si", 0.3333, 0.6667, 0.3457], ["Si", 0.3333, 0.1667, 0.3457], ["Si", 0.5, 0.5, 0.3457], ["Si", 0.6667, 0.8333, 0.3457], ["Si", 0.5, 1.0, 0.3457], ["Si", 0.6667, 0.3333, 0.3457], ["Si", 0.8333, 0.6667, 0.3457], ["Si", 0.8333, 0.1667, 0.3457], ["C", 0.1667, 0.6667, 0.3331], ["C", 0.3333, 0.0, 0.3331], ["C", 0.1667, 0.1667, 0.3331], ["C", 0.3333, 0.5, 0.3331], ["C", 0.5, 0.8333, 0.3331], ["C", 0.5, 0.3333, 0.3331], ["C", 0.6667, 0.6667, 0.3331], ["C", 0.8333, 0.0, 0.3331], ["C", 0.6667, 0.1667, 0.3331], ["C", 0.8333, 0.5, 0.3331], ["C", 0.0, 0.8333, 0.3331], ["C", 0.0, 0.3333, 0.3331], ["H", 0.1667, 0.6667, 0.3118], ["H", 0.3333, 0.0, 0.3118], ["H", 0.1667, 0.1667, 0.3118], ["H", 0.3333, 0.5, 0.3118], ["H", 0.5, 0.8333, 0.3118], ["H", 0.5, 0.3333, 0.3118], ["H", 0.6667, 0.6667, 0.3118], ["H", 0.8333, 0.0, 0.3118], ["H", 0.6667, 0.1667, 0.3118], ["H", 0.8333, 0.5, 0.3118], ["H", 0.0, 0.8333, 0.3118], ["H", 0.0, 0.3333, 0.3118], ["Si", 0.0085, 0.5107, 0.0006], ["Si", 0.1695, 0.8409, 0.001], ["Si", 0.9983, 0.0092, 0.9985], ["Si", 0.1691, 0.3355, 0.9995], ["Si", 0.3349, 0.6713, 0.0008], ["Si", 0.3338, 0.1741, 1.0], ["Si", 0.5019, 0.5027, 0.9994], ["Si", 0.6666, 0.8346, 0.9995], ["Si", 0.5011, 0.0027, 0.001], ["Si", 0.668, 0.3354, 0.0007], ["Si", 0.8359, 0.6604, 0.9965], ["Si", 0.8262, 0.164, 0.0007], ["C", 0.1706, 0.6732, 0.0137], ["C", 0.3355, 0.0066, 0.0124], ["C", 0.1662, 0.1696, 0.0129], ["C", 0.3345, 0.5033, 0.0121], ["C", 0.5009, 0.835, 0.0129], ["C", 0.5019, 0.3376, 0.0126], ["C", 0.6706, 0.668, 0.0108], ["C", 0.8309, 0.0006, 0.0128], ["C", 0.665, 0.1684, 0.0136], ["C", 0.8379, 0.5009, 0.0127], ["C", 0.9981, 0.8368, 0.0101], ["C", 0.0001, 0.3358, 0.0107], ["Si", 0.1671, 0.6676, 0.0508], ["Si", 0.3337, 0.0014, 0.0502], ["Si", 0.1663, 0.1669, 0.0501], ["Si", 0.3336, 0.5004, 0.05], ["Si", 0.5002, 0.8334, 0.0504], ["Si", 0.5003, 0.3343, 0.0502], ["Si", 0.668, 0.6669, 0.0493], ["Si", 0.8329, 0.9996, 0.0502], ["Si", 0.6664, 0.1669, 0.0507], ["Si", 0.8344, 0.5005, 0.0501], ["Si", 0.9988, 0.8338, 0.0491], ["Si", 0.9999, 0.3337, 0.0497], ["C", 0.1667, 0.5, 0.0627], ["C", 0.3333, 0.8333, 0.0627], ["C", 0.1667, 1.0, 0.0627], ["C", 0.3333, 0.3333, 0.0627], ["C", 0.5, 0.6667, 0.0627], ["C", 0.5, 0.1667, 0.0627], ["C", 0.6667, 0.5, 0.0627], ["C", 0.8333, 0.8333, 0.0627], ["C", 0.6667, 1.0, 0.0627], ["C", 0.8333, 0.3333, 0.0627], ["C", 0.0, 0.6667, 0.0627], ["C", 0.0, 0.1667, 0.0627], ["Si", 0.1667, 0.5, 0.1004], ["Si", 0.3333, 0.8333, 0.1004], ["Si", 0.1667, 1.0, 0.1004], ["Si", 0.3333, 0.3333, 0.1004], ["Si", 0.5, 0.6667, 0.1004], ["Si", 0.5, 0.1667, 0.1004], ["Si", 0.6667, 0.5, 0.1004], ["Si", 0.8333, 0.8333, 0.1004], ["Si", 0.6667, 1.0, 0.1004], ["Si", 0.8333, 0.3333, 0.1004], ["Si", 0.0, 0.6667, 0.1004], ["Si", 0.0, 0.1667, 0.1004], ["C", 0.1667, 0.6667, 0.113], ["C", 0.3333, 0.0, 0.113], ["C", 0.1667, 0.1667, 0.113], ["C", 0.3333, 0.5, 0.113], ["C", 0.5, 0.8333, 0.113], ["C", 0.5, 0.3333, 0.113], ["C", 0.6667, 0.6667, 0.113], ["C", 0.8333, 0.0, 0.113], ["C", 0.6667, 0.1667, 0.113], ["C", 0.8333, 0.5, 0.113], ["C", 0.0, 0.8333, 0.113], ["C", 0.0, 0.3333, 0.113], ["Si", 0.1667, 0.6667, 0.1507], ["Si", 0.3333, 0.0, 0.1507], ["Si", 0.1667, 0.1667, 0.1507], ["Si", 0.3333, 0.5, 0.1507], ["Si", 0.5, 0.8333, 0.1507], ["Si", 0.5, 0.3333, 0.1507], ["Si", 0.6667, 0.6667, 0.1507], ["Si", 0.8333, 0.0, 0.1507], ["Si", 0.6667, 0.1667, 0.1507], ["Si", 0.8333, 0.5, 0.1507], ["Si", 0.0, 0.8333, 0.1507], ["Si", 0.0, 0.3333, 0.1507], ["C", 1.0, 0.5, 0.1631], ["C", 0.1667, 0.8333, 0.1631], ["C", 0.0, 0.0, 0.1631], ["C", 0.1667, 0.3333, 0.1631], ["C", 0.3333, 0.6667, 0.1631], ["C", 0.3333, 0.1667, 0.1631], ["C", 0.5, 0.5, 0.1631], ["C", 0.6667, 0.8333, 0.1631], ["C", 0.5, 1.0, 0.1631], ["C", 0.6667, 0.3333, 0.1631], ["C", 0.8333, 0.6667, 0.1631], ["C", 0.8333, 0.1667, 0.1631], ["Si", 1.0, 0.5, 0.2009], ["Si", 0.1667, 0.8333, 0.2009], ["Si", 0.0, 0.0, 0.2009], ["Si", 0.1667, 0.3333, 0.2009], ["Si", 0.3333, 0.6667, 0.2009], ["Si", 0.3333, 0.1667, 0.2009], ["Si", 0.5, 0.5, 0.2009], ["Si", 0.6667, 0.8333, 0.2009], ["Si", 0.5, 1.0, 0.2009], ["Si", 0.6667, 0.3333, 0.2009], ["Si", 0.8333, 0.6667, 0.2009], ["Si", 0.8333, 0.1667, 0.2009], ["C", 0.1667, 0.6667, 0.2134], ["C", 0.3333, 0.0, 0.2134], ["C", 0.1667, 0.1667, 0.2134], ["C", 0.3333, 0.5, 0.2134], ["C", 0.5, 0.8333, 0.2134], ["C", 0.5, 0.3333, 0.2134], ["C", 0.6667, 0.6667, 0.2134], ["C", 0.8333, 0.0, 0.2134], ["C", 0.6667, 0.1667, 0.2134], ["C", 0.8333, 0.5, 0.2134], ["C", 0.0, 0.8333, 0.2134], ["C", 0.0, 0.3333, 0.2134], ["H", 0.1667, 0.6667, 0.2348], ["H", 0.3333, 0.0, 0.2348], ["H", 0.1667, 0.1667, 0.2348], ["H", 0.3333, 0.5, 0.2348], ["H", 0.5, 0.8333, 0.2348], ["H", 0.5, 0.3333, 0.2348], ["H", 0.6667, 0.6667, 0.2348], ["H", 0.8333, 0.0, 0.2348], ["H", 0.6667, 0.1667, 0.2348], ["H", 0.8333, 0.5, 0.2348], ["H", 0.0, 0.8333, 0.2348], ["H", 0.0, 0.3333, 0.2348], ["O", 0.8043, 0.1453, 0.9683], ["O", 0.4908, 0.5028, 0.9666], ["O", 0.6642, 0.3194, 0.5796], ["O", 0.1168, 0.0977, 0.6274], ["Si", 0.5291, 0.1919, 0.9088], ["O", 0.4862, 0.5005, 0.5801], ["O", 0.4652, 0.9946, 0.6664], ["O", 0.0679, 0.7162, 0.7488], ["Nb", 0.5474, 0.6728, 0.9374], ["Si", 0.9303, 0.6144, 0.5997], ["Si", 0.2824, 0.3626, 0.8379], ["O", 0.6166, 0.1851, 0.6266], ["O", 0.8409, 0.0613, 0.629], ["Nb", 0.5444, 0.2644, 0.8404], ["Nb", 0.1774, 0.1988, 0.7406], ["O", 0.1874, 0.336, 0.81], ["O", 0.3257, 0.9963, 0.6239], ["O", 0.026, 0.7658, 0.6163], ["O", 0.2405, 0.2054, 0.707], ["O", 0.191, 0.243, 0.8603], ["O", 0.2937, 0.3593, 0.7626], ["O", 0.1485, 0.2117, 0.9212], ["O", 0.2578, 0.9052, 0.7944], ["O", 0.4914, 0.5693, 0.6797], ["Nb", 0.0329, 0.3406, 0.7036], ["O", 0.206, 0.6763, 0.8254], ["O", 0.6717, 0.2102, 0.925], ["O", 0.6831, 0.6794, 0.9193], ["O", 0.0055, 0.5447, 0.5799], ["O", 0.5111, 0.0009, 0.9685], ["O", 0.8381, 0.6213, 0.9653], ["O", 0.1539, 0.3257, 0.6689], ["Nb", 0.8341, 0.4398, 0.9438], ["O", 0.8551, 0.1667, 0.5795], ["O", 0.1729, 0.3344, 0.9667], ["O", 0.2815, 0.5986, 0.6494], ["O", 0.5002, 0.9897, 0.5771], ["O", 0.957, 0.3449, 0.9342], ["O", 0.8148, 0.0505, 0.9234], ["Nb", 0.1977, 0.148, 0.6675], ["O", 0.1689, 0.9567, 0.6773], ["O", 0.637, 0.8731, 0.6729], ["Nb", 0.3105, 0.9276, 0.6928], ["Nb", 0.1707, 0.6083, 0.7376], ["O", 0.3005, 0.1323, 0.5798], ["O", 0.5316, 0.837, 0.9228], ["O", 0.3741, 0.6002, 0.7962], ["O", 0.827, 0.476, 0.619], ["O", 0.8031, 0.4966, 0.9144], ["O", 0.3608, 0.7025, 0.5798], ["O", 0.1846, 0.8356, 0.9685], ["O", 0.4657, 0.0737, 0.8279], ["O", 0.0413, 0.5523, 0.9665], ["O", 0.3315, 0.1955, 0.968], ["Nb", 0.1192, 0.0418, 0.8716], ["O", 0.0549, 0.3476, 0.6243], ["O", 0.5578, 0.6472, 0.6256], ["O", 0.1484, 0.03, 0.7558], ["Nb", 0.3078, 0.8788, 0.8353], ["O", 0.0073, 0.0067, 0.5804], ["Nb", 0.4909, 0.6902, 0.6578], ["Si", 0.2761, 0.884, 0.9032], ["O", 0.6515, 0.8323, 0.9668], ["O", 0.7105, 0.3682, 0.8263], ["O", 0.3776, 0.2232, 0.6606], ["O", 0.2126, 0.7409, 0.9233], ["O", 0.6725, 0.3339, 0.9684], ["O", 0.4635, 0.8243, 0.8319], ["Si", 0.2034, 0.428, 0.6418], ["O", 0.221, 0.4879, 0.715], ["O", 0.3781, 0.5011, 0.9233], ["O", 0.9357, 0.9565, 0.8712], ["O", 0.6443, 0.8458, 0.5794], ["O", 0.2318, 0.7386, 0.7001], ["Si", 0.1926, 0.703, 0.9546], ["O", 0.173, 0.8512, 0.5759], ["O", 0.3211, 0.6782, 0.9674], ["O", 0.3473, 0.008, 0.7266], ["Nb", 0.2275, 0.8904, 0.7594], ["O", 0.3189, 0.4037, 0.6247], ["Si", 0.5031, 0.8518, 0.5907], ["O", 0.141, 0.4849, 0.7673], ["Nb", 0.1656, 0.9686, 0.6039], ["O", 0.4243, 0.347, 0.8316], ["O", 0.4351, 0.0145, 0.9151], ["O", 0.5571, 0.2318, 0.878], ["Nb", 0.3274, 0.323, 0.9399], ["O", 0.3339, 0.53, 0.8463], ["Nb", 0.8149, 0.0443, 0.6656], ["Si", 0.4805, 0.4847, 0.6121], ["O", 0.1786, 0.9601, 0.8446], ["O", 0.8593, 0.2234, 0.681], ["Nb", 0.9808, 0.1853, 0.9414], ["O", 0.9741, 0.4583, 0.7172], ["O", 0.9602, 0.0268, 0.6784], ["O", 0.3046, 0.846, 0.8736], ["O", 0.5548, 0.3924, 0.6202], ["Nb", 0.6324, 0.0157, 0.9392], ["Si", 0.3511, 0.656, 0.8256], ["Si", 0.4824, 0.0264, 0.6344], ["O", 0.1457, 0.3052, 0.5784], ["Nb", 0.9997, 0.1771, 0.6034], ["O", 0.8315, 0.6526, 0.5794], ["Si", 0.2489, 0.4464, 0.7847], ["Si", 0.6668, 0.3407, 0.6117], ["O", 0.5049, 0.8911, 0.6225], ["O", 0.1801, 0.962, 0.9014], ["O", 0.4504, 0.277, 0.9202], ["O", 0.007, 0.2061, 0.7315], ["O", 0.3263, 0.7767, 0.751], ["O", 0.9926, 0.0438, 0.9669]]}, "structure_after_r2scan": {"lattice_angstrom": [[9.228, 5.328, 0.0], [-9.228, 5.328, 0.0], [0.0, 0.0, 50.141]], "sites_fractional": [["Si", 0.0006, 0.5064, 0.5473], ["Si", 0.1691, 0.8336, 0.5436], ["Si", 0.0002, 0.9968, 0.5464], ["Si", 0.1623, 0.3271, 0.5468], ["Si", 0.3355, 0.6693, 0.5467], ["Si", 0.3276, 0.159, 0.5473], ["Si", 0.4962, 0.4969, 0.5482], ["Si", 0.6641, 0.8329, 0.5464], ["Si", 0.4994, 0.9984, 0.5445], ["Si", 0.6656, 0.3303, 0.5469], ["Si", 0.8317, 0.6625, 0.5468], ["Si", 0.8338, 0.1653, 0.5464], ["C", 0.1685, 0.6656, 0.5336], ["C", 0.3352, 0.0008, 0.5326], ["C", 0.1652, 0.1635, 0.5337], ["C", 0.3306, 0.4979, 0.5355], ["C", 0.4999, 0.8319, 0.5325], ["C", 0.497, 0.3303, 0.5357], ["C", 0.6646, 0.6646, 0.5355], ["C", 0.8334, 0.998, 0.5344], ["C", 0.6678, 0.166, 0.5341], ["C", 0.8312, 0.4974, 0.534], ["C", 0.9977, 0.8303, 0.5337], ["C", 0.999, 0.3359, 0.5351], ["Si", 0.1672, 0.666, 0.4961], ["Si", 0.3339, 0.0007, 0.4957], ["Si", 0.1665, 0.1659, 0.4963], ["Si", 0.3327, 0.4996, 0.497], ["Si", 0.4997, 0.8327, 0.4957], ["Si", 0.4991, 0.3326, 0.4971], ["Si", 0.6661, 0.6661, 0.4969], ["Si", 0.8333, 0.9995, 0.4965], ["Si", 0.6673, 0.1668, 0.4963], ["Si", 0.8329, 0.4993, 0.4965], ["Si", 0.999, 0.8329, 0.4962], ["Si", 0.9997, 0.3342, 0.4968], ["C", 0.1667, 0.5, 0.4839], ["C", 0.3333, 0.8333, 0.4839], ["C", 0.1667, 1.0, 0.4839], ["C", 0.3333, 0.3333, 0.4839], ["C", 0.5, 0.6667, 0.4839], ["C", 0.5, 0.1667, 0.4839], ["C", 0.6667, 0.5, 0.4839], ["C", 0.8333, 0.8333, 0.4839], ["C", 0.6667, 1.0, 0.4839], ["C", 0.8333, 0.3333, 0.4839], ["C", 0.0, 0.6667, 0.4839], ["C", 0.0, 0.1667, 0.4839], ["Si", 0.1667, 0.5, 0.4461], ["Si", 0.3333, 0.8333, 0.4461], ["Si", 0.1667, 1.0, 0.4461], ["Si", 0.3333, 0.3333, 0.4461], ["Si", 0.5, 0.6667, 0.4461], ["Si", 0.5, 0.1667, 0.4461], ["Si", 0.6667, 0.5, 0.4461], ["Si", 0.8333, 0.8333, 0.4461], ["Si", 0.6667, 1.0, 0.4461], ["Si", 0.8333, 0.3333, 0.4461], ["Si", 0.0, 0.6667, 0.4461], ["Si", 0.0, 0.1667, 0.4461], ["C", 0.1667, 0.6667, 0.4335], ["C", 0.3333, 0.0, 0.4335], ["C", 0.1667, 0.1667, 0.4335], ["C", 0.3333, 0.5, 0.4335], ["C", 0.5, 0.8333, 0.4335], ["C", 0.5, 0.3333, 0.4335], ["C", 0.6667, 0.6667, 0.4335], ["C", 0.8333, 0.0, 0.4335], ["C", 0.6667, 0.1667, 0.4335], ["C", 0.8333, 0.5, 0.4335], ["C", 0.0, 0.8333, 0.4335], ["C", 0.0, 0.3333, 0.4335], ["Si", 0.1667, 0.6667, 0.3959], ["Si", 0.3333, 0.0, 0.3959], ["Si", 0.1667, 0.1667, 0.3959], ["Si", 0.3333, 0.5, 0.3959], ["Si", 0.5, 0.8333, 0.3959], ["Si", 0.5, 0.3333, 0.3959], ["Si", 0.6667, 0.6667, 0.3959], ["Si", 0.8333, 0.0, 0.3959], ["Si", 0.6667, 0.1667, 0.3959], ["Si", 0.8333, 0.5, 0.3959], ["Si", 0.0, 0.8333, 0.3959], ["Si", 0.0, 0.3333, 0.3959], ["C", 1.0, 0.5, 0.3834], ["C", 0.1667, 0.8333, 0.3834], ["C", 0.0, 0.0, 0.3834], ["C", 0.1667, 0.3333, 0.3834], ["C", 0.3333, 0.6667, 0.3834], ["C", 0.3333, 0.1667, 0.3834], ["C", 0.5, 0.5, 0.3834], ["C", 0.6667, 0.8333, 0.3834], ["C", 0.5, 1.0, 0.3834], ["C", 0.6667, 0.3333, 0.3834], ["C", 0.8333, 0.6667, 0.3834], ["C", 0.8333, 0.1667, 0.3834], ["Si", 1.0, 0.5, 0.3457], ["Si", 0.1667, 0.8333, 0.3457], ["Si", 0.0, 0.0, 0.3457], ["Si", 0.1667, 0.3333, 0.3457], ["Si", 0.3333, 0.6667, 0.3457], ["Si", 0.3333, 0.1667, 0.3457], ["Si", 0.5, 0.5, 0.3457], ["Si", 0.6667, 0.8333, 0.3457], ["Si", 0.5, 1.0, 0.3457], ["Si", 0.6667, 0.3333, 0.3457], ["Si", 0.8333, 0.6667, 0.3457], ["Si", 0.8333, 0.1667, 0.3457], ["C", 0.1667, 0.6667, 0.3331], ["C", 0.3333, 0.0, 0.3331], ["C", 0.1667, 0.1667, 0.3331], ["C", 0.3333, 0.5, 0.3331], ["C", 0.5, 0.8333, 0.3331], ["C", 0.5, 0.3333, 0.3331], ["C", 0.6667, 0.6667, 0.3331], ["C", 0.8333, 0.0, 0.3331], ["C", 0.6667, 0.1667, 0.3331], ["C", 0.8333, 0.5, 0.3331], ["C", 0.0, 0.8333, 0.3331], ["C", 0.0, 0.3333, 0.3331], ["H", 0.1667, 0.6667, 0.3118], ["H", 0.3333, 0.0, 0.3118], ["H", 0.1667, 0.1667, 0.3118], ["H", 0.3333, 0.5, 0.3118], ["H", 0.5, 0.8333, 0.3118], ["H", 0.5, 0.3333, 0.3118], ["H", 0.6667, 0.6667, 0.3118], ["H", 0.8333, 0.0, 0.3118], ["H", 0.6667, 0.1667, 0.3118], ["H", 0.8333, 0.5, 0.3118], ["H", 0.0, 0.8333, 0.3118], ["H", 0.0, 0.3333, 0.3118], ["Si", 0.0077, 0.5084, 0.0015], ["Si", 0.1697, 0.8399, 0.001], ["Si", 0.9985, 0.0089, 0.9985], ["Si", 0.1684, 0.3347, 0.9998], ["Si", 0.334, 0.67, 0.0009], ["Si", 0.3328, 0.1724, 0.0], ["Si", 0.5009, 0.5013, 0.9993], ["Si", 0.6658, 0.8332, 0.9997], ["Si", 0.5004, 0.0011, 0.0009], ["Si", 0.6675, 0.3322, 0.0004], ["Si", 0.8358, 0.6613, 0.9972], ["Si", 0.8264, 0.1622, 0.0013], ["C", 0.1702, 0.6723, 0.014], ["C", 0.3351, 0.0055, 0.0123], ["C", 0.1662, 0.1689, 0.013], ["C", 0.3342, 0.5025, 0.0121], ["C", 0.5002, 0.8337, 0.0129], ["C", 0.5024, 0.3365, 0.0122], ["C", 0.6698, 0.6669, 0.0109], ["C", 0.8307, 0.9986, 0.0131], ["C", 0.6646, 0.1669, 0.0136], ["C", 0.8362, 0.4995, 0.0126], ["C", 0.9987, 0.8365, 0.0101], ["C", 0.9996, 0.3345, 0.0113], ["Si", 0.1673, 0.6676, 0.0509], ["Si", 0.3337, 0.0013, 0.0501], ["Si", 0.1663, 0.1668, 0.0501], ["Si", 0.3336, 0.5003, 0.05], ["Si", 0.5001, 0.8332, 0.0503], ["Si", 0.5004, 0.334, 0.05], ["Si", 0.6677, 0.6666, 0.0494], ["Si", 0.8327, 0.9991, 0.0503], ["Si", 0.6661, 0.1666, 0.0506], ["Si", 0.8337, 0.4999, 0.0502], ["Si", 0.999, 0.8339, 0.0492], ["Si", 0.9997, 0.3332, 0.0499], ["C", 0.1667, 0.5, 0.0627], ["C", 0.3333, 0.8333, 0.0627], ["C", 0.1667, 1.0, 0.0627], ["C", 0.3333, 0.3333, 0.0627], ["C", 0.5, 0.6667, 0.0627], ["C", 0.5, 0.1667, 0.0627], ["C", 0.6667, 0.5, 0.0627], ["C", 0.8333, 0.8333, 0.0627], ["C", 0.6667, 1.0, 0.0627], ["C", 0.8333, 0.3333, 0.0627], ["C", 0.0, 0.6667, 0.0627], ["C", 0.0, 0.1667, 0.0627], ["Si", 0.1667, 0.5, 0.1004], ["Si", 0.3333, 0.8333, 0.1004], ["Si", 0.1667, 1.0, 0.1004], ["Si", 0.3333, 0.3333, 0.1004], ["Si", 0.5, 0.6667, 0.1004], ["Si", 0.5, 0.1667, 0.1004], ["Si", 0.6667, 0.5, 0.1004], ["Si", 0.8333, 0.8333, 0.1004], ["Si", 0.6667, 1.0, 0.1004], ["Si", 0.8333, 0.3333, 0.1004], ["Si", 0.0, 0.6667, 0.1004], ["Si", 0.0, 0.1667, 0.1004], ["C", 0.1667, 0.6667, 0.113], ["C", 0.3333, 0.0, 0.113], ["C", 0.1667, 0.1667, 0.113], ["C", 0.3333, 0.5, 0.113], ["C", 0.5, 0.8333, 0.113], ["C", 0.5, 0.3333, 0.113], ["C", 0.6667, 0.6667, 0.113], ["C", 0.8333, 0.0, 0.113], ["C", 0.6667, 0.1667, 0.113], ["C", 0.8333, 0.5, 0.113], ["C", 0.0, 0.8333, 0.113], ["C", 0.0, 0.3333, 0.113], ["Si", 0.1667, 0.6667, 0.1507], ["Si", 0.3333, 0.0, 0.1507], ["Si", 0.1667, 0.1667, 0.1507], ["Si", 0.3333, 0.5, 0.1507], ["Si", 0.5, 0.8333, 0.1507], ["Si", 0.5, 0.3333, 0.1507], ["Si", 0.6667, 0.6667, 0.1507], ["Si", 0.8333, 0.0, 0.1507], ["Si", 0.6667, 0.1667, 0.1507], ["Si", 0.8333, 0.5, 0.1507], ["Si", 0.0, 0.8333, 0.1507], ["Si", 0.0, 0.3333, 0.1507], ["C", 1.0, 0.5, 0.1631], ["C", 0.1667, 0.8333, 0.1631], ["C", 0.0, 0.0, 0.1631], ["C", 0.1667, 0.3333, 0.1631], ["C", 0.3333, 0.6667, 0.1631], ["C", 0.3333, 0.1667, 0.1631], ["C", 0.5, 0.5, 0.1631], ["C", 0.6667, 0.8333, 0.1631], ["C", 0.5, 1.0, 0.1631], ["C", 0.6667, 0.3333, 0.1631], ["C", 0.8333, 0.6667, 0.1631], ["C", 0.8333, 0.1667, 0.1631], ["Si", 1.0, 0.5, 0.2009], ["Si", 0.1667, 0.8333, 0.2009], ["Si", 0.0, 0.0, 0.2009], ["Si", 0.1667, 0.3333, 0.2009], ["Si", 0.3333, 0.6667, 0.2009], ["Si", 0.3333, 0.1667, 0.2009], ["Si", 0.5, 0.5, 0.2009], ["Si", 0.6667, 0.8333, 0.2009], ["Si", 0.5, 1.0, 0.2009], ["Si", 0.6667, 0.3333, 0.2009], ["Si", 0.8333, 0.6667, 0.2009], ["Si", 0.8333, 0.1667, 0.2009], ["C", 0.1667, 0.6667, 0.2134], ["C", 0.3333, 0.0, 0.2134], ["C", 0.1667, 0.1667, 0.2134], ["C", 0.3333, 0.5, 0.2134], ["C", 0.5, 0.8333, 0.2134], ["C", 0.5, 0.3333, 0.2134], ["C", 0.6667, 0.6667, 0.2134], ["C", 0.8333, 0.0, 0.2134], ["C", 0.6667, 0.1667, 0.2134], ["C", 0.8333, 0.5, 0.2134], ["C", 0.0, 0.8333, 0.2134], ["C", 0.0, 0.3333, 0.2134], ["H", 0.1667, 0.6667, 0.2348], ["H", 0.3333, 0.0, 0.2348], ["H", 0.1667, 0.1667, 0.2348], ["H", 0.3333, 0.5, 0.2348], ["H", 0.5, 0.8333, 0.2348], ["H", 0.5, 0.3333, 0.2348], ["H", 0.6667, 0.6667, 0.2348], ["H", 0.8333, 0.0, 0.2348], ["H", 0.6667, 0.1667, 0.2348], ["H", 0.8333, 0.5, 0.2348], ["H", 0.0, 0.8333, 0.2348], ["H", 0.0, 0.3333, 0.2348], ["O", 0.8053, 0.1413, 0.9691], ["O", 0.4904, 0.5001, 0.9664], ["O", 0.6664, 0.3201, 0.5792], ["O", 0.1191, 0.0752, 0.6278], ["Si", 0.4814, 0.1505, 0.907], ["O", 0.4868, 0.496, 0.5806], ["O", 0.4925, 0.0019, 0.6656], ["O", 0.0914, 0.679, 0.7422], ["Nb", 0.5431, 0.6694, 0.9372], ["Si", 0.9331, 0.6116, 0.5993], ["Si", 0.2304, 0.2705, 0.8333], ["O", 0.6251, 0.1832, 0.6251], ["O", 0.8381, 0.0271, 0.6283], ["Nb", 0.5028, 0.191, 0.8384], ["Nb", 0.1816, 0.1517, 0.7406], ["O", 0.1539, 0.2676, 0.8041], ["O", 0.3336, 0.9886, 0.6238], ["O", 0.0314, 0.7619, 0.616], ["O", 0.2379, 0.1611, 0.7065], ["O", 0.1248, 0.1348, 0.8518], ["O", 0.304, 0.3177, 0.7609], ["O", 0.1472, 0.2146, 0.9222], ["O", 0.2532, 0.8327, 0.7922], ["O", 0.4808, 0.5324, 0.6804], ["Nb", 0.0382, 0.2917, 0.7032], ["O", 0.172, 0.5937, 0.8243], ["O", 0.6167, 0.1453, 0.9213], ["O", 0.6832, 0.6823, 0.9195], ["O", 0.006, 0.54, 0.5796], ["O", 0.5099, 0.9972, 0.9686], ["O", 0.8373, 0.6244, 0.9656], ["O", 0.1506, 0.2801, 0.6684], ["Nb", 0.8366, 0.4548, 0.9453], ["O", 0.8467, 0.1569, 0.5795], ["O", 0.1704, 0.3359, 0.967], ["O", 0.2615, 0.5549, 0.6509], ["O", 0.501, 0.9848, 0.577], ["O", 0.9411, 0.3398, 0.9356], ["O", 0.821, 0.045, 0.9239], ["Nb", 0.1976, 0.1046, 0.6666], ["O", 0.1891, 0.9218, 0.6777], ["O", 0.6305, 0.8407, 0.6742], ["Nb", 0.3425, 0.9064, 0.6919], ["Nb", 0.1971, 0.5725, 0.7335], ["O", 0.3013, 0.1267, 0.5796], ["O", 0.5227, 0.8332, 0.9236], ["O", 0.3629, 0.5353, 0.7983], ["O", 0.8302, 0.4747, 0.6188], ["O", 0.79, 0.4797, 0.9145], ["O", 0.3608, 0.6984, 0.5796], ["O", 0.1847, 0.8326, 0.9685], ["O", 0.4245, 0.9927, 0.8307], ["O", 0.0392, 0.5497, 0.9679], ["O", 0.3283, 0.192, 0.968], ["Nb", 0.0367, 0.9281, 0.8606], ["O", 0.0425, 0.3133, 0.6257], ["O", 0.5371, 0.6282, 0.6278], ["O", 0.162, 0.9846, 0.7552], ["Nb", 0.2693, 0.7957, 0.8356], ["O", 0.0053, 0.9977, 0.58], ["Nb", 0.469, 0.6572, 0.6615], ["Si", 0.2125, 0.8354, 0.9007], ["O", 0.6508, 0.8287, 0.9669], ["O", 0.6657, 0.2874, 0.8228], ["O", 0.3783, 0.1995, 0.66], ["O", 0.1744, 0.7093, 0.9237], ["O", 0.6759, 0.327, 0.9676], ["O", 0.4228, 0.7353, 0.8371], ["Si", 0.1941, 0.3886, 0.642], ["O", 0.2327, 0.4403, 0.7127], ["O", 0.3786, 0.4983, 0.9228], ["O", 0.855, 0.849, 0.8564], ["O", 0.645, 0.8405, 0.5791], ["O", 0.2993, 0.7192, 0.6959], ["Si", 0.1867, 0.696, 0.9553], ["O", 0.1755, 0.8431, 0.5755], ["O", 0.3187, 0.6754, 0.9674], ["O", 0.3726, 0.9749, 0.7262], ["Nb", 0.2417, 0.8462, 0.7574], ["O", 0.3107, 0.3752, 0.6234], ["Si", 0.5041, 0.8464, 0.5904], ["O", 0.1555, 0.4495, 0.7634], ["Nb", 0.1744, 0.9624, 0.6035], ["O", 0.375, 0.2601, 0.827], ["O", 0.3455, 0.9881, 0.9109], ["O", 0.5203, 0.1959, 0.8763], ["Nb", 0.3268, 0.3203, 0.9401], ["O", 0.2777, 0.4302, 0.8457], ["Nb", 0.8128, 0.9996, 0.6651], ["Si", 0.4749, 0.4723, 0.6125], ["O", 0.1127, 0.8445, 0.8371], ["O", 0.8598, 0.1743, 0.6822], ["Nb", 0.9812, 0.1883, 0.9422], ["O", 0.9927, 0.4227, 0.7147], ["O", 0.9576, 0.9766, 0.6768], ["O", 0.2569, 0.7838, 0.8737], ["O", 0.5574, 0.3876, 0.6206], ["Nb", 0.6396, 0.0063, 0.9409], ["Si", 0.3148, 0.5721, 0.8274], ["Si", 0.4943, 0.0245, 0.6335], ["O", 0.1376, 0.2943, 0.5787], ["Nb", 0.9862, 0.1535, 0.6021], ["O", 0.8343, 0.651, 0.5794], ["Si", 0.2448, 0.3947, 0.7823], ["Si", 0.6709, 0.3396, 0.6112], ["O", 0.5103, 0.8864, 0.622], ["O", 0.0797, 0.8634, 0.8939], ["O", 0.4423, 0.2668, 0.9199], ["O", 0.0135, 0.1636, 0.7326], ["O", 0.3462, 0.7366, 0.7491], ["O", 0.9933, 0.0442, 0.9671]]}, "definitions": "The barrier for holes is the channel's valence edge less the insulator's, and that for electrons is the insulator's conduction edge less the channel's. By our own rule, the glass's valence edge passes over one filled level for every 20 anions, which in oxides usually puts it 0.2 to 0.7 eV under the highest, and with nitrogen can put it further. Its conduction edge passes over up to as many empty levels that are spread over fewer than ten atoms.", "run_times": ["r²SCAN and HSE06 on the channel's crystal (8 atoms): 8 s on 16 vCPUs (Intel Xeon).", "melt, quench and vibrations of the glass with PET-MAD, 6 runs (99 atoms): 994 to 1,351 s each on 4 vCPUs (Intel Xeon).", "r²SCAN relaxation of the glass in the DFT code, 6 runs (99 atoms): 236 to 1,451 s each on 16 vCPUs (AMD EPYC, Intel Xeon).", "levels of the glass in the DFT code, once with HSE06 and twice with dielectric-dependent PBE0, 6 runs (99 atoms): 234 to 504 s each on 16 vCPUs (AMD EPYC, Intel Xeon).", "melt and quench of the insulator on the channel with PET-MAD, 10 runs (279 atoms): 1,383 to 2,145 s each on 16 vCPUs (AMD EPYC).", "r²SCAN relaxation of the stack in the DFT code, 10 runs (375 atoms): 219 to 672 s each on 16 vCPUs (AMD EPYC, Intel Xeon)."]}